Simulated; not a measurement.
{"formula": "HfZrPtCu", "space_group": "Amm2", "property": "electric field gradients and quadrupole couplings", "method": {"name": "r²SCAN", "program": "dft", "known_error": "These runs use the DFT code's usual PAW data, as the ground state did."}, "notes": ["The gradients are for atoms at rest. Vzz is the tensor's principal value of largest size. A coupling is the size of eQVzz/h, for the isotope's tabulated quadrupole moment Q (Stone, IAEA, INDC(NDS)-0833, 2021).", "Spin–orbit coupling is left out, which can move the gradients at and beside Hf and Pt. In our tests it moved some heavy elements' by next to nothing, and Bi's in Bi₂Se₃ by over half.", "We haven't compared a gradient at Pt with measurement, so the known error doesn't cover it.", "The gradients are those of the magnetic state, whose order, uneven filling of the orbitals or slight distortion can give a site a gradient or an asymmetry that the structure's symmetry forbids. Where it makes a site's atoms differ, the largest is given. An NQR line leaves out the hyperfine field of that order, which would split it."], "caution": "Some of these results are doubtful; see the notes after them.", "structure": {"cell": {"a": 4.206, "b": 3.381, "c": 10.22}, "sites": [["Hf", "2a", 0, 0, 0], ["Zr", "2b", 0.5, 0, 0.2852], ["Pt", "2b", 0.5, 0, 0.5593], ["Cu", "2a", 0, 0, 0.7264]], "relaxed_in": "r²SCAN", "starting_structure": "a calculated one from the Alexandria database"}, "values": {"sites": {"Hf": {"Vzz_1e21_V_per_m2": 4.83, "asymmetry": 0.75, "isotope": "177Hf", "quadrupole_coupling_size_MHz": 393, "highest_NQR_line_MHz": 79.2}, "Zr": {"Vzz_1e21_V_per_m2": -4.02, "asymmetry": 0.51, "isotope": "91Zr", "quadrupole_coupling_size_MHz": 17.1, "highest_NQR_line_MHz": 4.91}, "Pt": {"Vzz_1e21_V_per_m2": 31.7, "asymmetry": 0.07, "Vzz_axis": "along b"}, "Cu": {"Vzz_1e21_V_per_m2": 3.89, "asymmetry": 0.47, "isotope": "63Cu", "quadrupole_coupling_size_MHz": 20.7, "highest_NQR_line_MHz": 10.7}}}, "ground_state": {"method": "r²SCAN", "program": "dft", "energy_above_hull_meV_per_atom": 23, "magnetic_order": "ferromagnetic", "kind_of_order_is_decided_in_this_method": false}, "notes_on_the_results": {"notes": ["By Löwdin's projections in the DFT code, Pt's d orbitals hold 8.86 electrons, and dxy + dx²−y² − (dxz + dyz)/2 − dz² is −0.08, with z along the axis of Vzz. These counts move charge from anions to cations, so they compare only between sites with like neighbours, and to about 0.03 electron. A positive imbalance makes Vzz more positive, but uneven p orbitals, which aren't counted, often outweigh it.", "The gradient at Pt is what is left of large parts that cancel.", "At Hf, Zr and Cu, a coarser mesh of k-points may change the gradient by up to a quarter, or by 0.04 × 10²¹ V/m² where it is small.", "The remaining notes are on the crystal's structure and ground state.", "The magnetic order is undecided, since the lowest states are too close to rank with confidence. DFT often gives a metal weak moments that the real one lacks, so this one's may not be real."]}, "run_times": {"this_property": ["r²SCAN single point with electric field gradients (4 atoms, 13,824 k-points, spin-polarised): 3.6 min on 16 vCPUs (Intel Xeon).", "r²SCAN single point with electric field gradients on a coarser k-mesh as a check (4 atoms, 5,616 k-points, spin-polarised): 4.6 min on 16 vCPUs (Intel Xeon).", "r²SCAN single point (4 atoms, 3,000 k-points, spin-polarised): 83 s on 16 vCPUs (AMD EPYC).", "Together these used 2.5 vCPU-hours."]}}